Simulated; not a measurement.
{"material": "amorphous La₈₄Al₁₆ oxide", "nominal_atomic_percent": {"Al": 6.4, "La": 33.6, "O": 60.0}, "how_its_cells_were_made": "The learned potential PET-MAD-S 1.6 cooled 6 melts of about 100 atoms (starting temperature 3700 to 4200 K) at 80 to 92 K/ps, with its pressure corrected to DFT's, to 45% of their starting temperature, and then to 300 K in a few ps. VASP, in r²SCAN+rVV10 without spin, then relaxed each glass's atoms and volume at 0 K. Springs kept the hot anions from pairing. So fast a quench leaves more disorder than a real glass has, and the composition may really crystallise or unmix.", "cells": 6, "density": {"method": "The volume that VASP's r²SCAN+rVV10 gave after the learned potential's quench.", "known_error": "It was 4% from the measured density (root mean square) in 45 oxide glasses and dense films.", "g_per_cm3": 5.83}, "thermal_conductivity": {"method": "Calculated by the harmonic theory of Allen and Feldman, in r²SCAN+rVV10 without spin, by our plane-wave PAW DFT code. That relaxed each cell's atoms again at its volume, to 0.003 eV/Å, and found its force constants by perturbation theory, at 500 eV and Γ. They were interpolated to 4×4×4 wavevectors, with the long-ranged forces of the Born charges. A mode's diffusivity sums its couplings to the others by the heat flux, and we gave that sum's delta function a Gaussian's standard deviation of 0.82 to 0.84 meV, which is four spacings of the lower half of the modes. The modes have Bose–Einstein statistics, and the structure is frozen at every temperature. Anharmonicity, the long free paths of sound waves, any electrons' heat and a film's interfaces are left out.", "known_error": "It usually reads low, and it failed its check on films. For about 55 bulk oxide glasses at room temperature, it gave a median 0.8 of the measured value, and 0.65 to 1.1 for eight in ten. About a quarter of those were measured as diffusivities, which we multiplied by our own heat capacities. For 19 oxide and nitride films the median was 0.8 too, but that range was 0.5 to 1.6, and it predicted the changes between one laboratory's films no better than assuming none. In–Zn and In–Ga–Zn oxides read 0.45 to 0.75, and no oxide of Hf or Zr could be checked. Other temperatures are nearly unchecked, and the cold values can be much lower still, as Si₃N₄'s was at 100 K.", "numerical_tests": "In tests on three to fourteen oxide cells each, other k-points, a higher cutoff or HSE06 moved the value at 300 K by under 2%. Twice the atoms moved Al₂O₃'s by 2%, and SiO₂'s by −1 ± 8%. VASP's force constants, with our own sum, agreed within 3% in two cells.", "cautions": ["Some of these results are doubtful; see the notes after them."], "at_300_k_w_per_m_k": 0.707, "its_standard_error_over_the_cells": 0.009, "by_cell_at_300_k_w_per_m_k": {"1": 0.701, "2": 0.723, "3": 0.734, "4": 0.714, "5": 0.679, "6": 0.689}, "thermal_diffusivity_at_300_k_mm2_per_s": 0.341, "by_temperature_w_per_m_k": {"100 K": 0.419, "150 K": 0.546, "200 K": 0.624, "250 K": 0.674, "300 K": 0.707, "400 K": 0.745, "500 K": 0.764, "600 K": 0.776}, "notes_on_the_results": {"cautions": ["In cell 3, the Bragg reflections are near or over our limit for a glass, so there may be some crystalline order.", "In cell 1, some interpolated modes away from Γ are imaginary, and are left out."]}}, "minimum_thermal_conductivity": {"method": "Cahill and Pohl's formula, for comparison, with the speeds of sound from Voigt's averages of VASP's r²SCAN+rVV10 elastic constants. For those a learned potential proposed how the ions follow a strain.", "known_error": "For about 75 oxides and nitrides, the value at 300 K was a median 1.0 times the measured one, and 0.7 to 1.6 for eight in ten. Such cells' Young's moduli average about a fifth under the measured ones, so the speeds are probably a tenth low.", "longitudinal_and_transverse_speeds_km_per_s": [4.55, 2.3], "at_300_k_w_per_m_k": 0.73, "at_high_temperature_w_per_m_k": 0.78}, "thermodynamics": {"method": "Our harmonic sums over the same r²SCAN+rVV10 modes of our DFT code, at constant volume.", "known_error": "They weren't checked against measurements. They leave out anharmonicity, expansion, the glass transition and the configurational entropy.", "heat_capacity_j_per_g_k": {"100 K": 0.181, "150 K": 0.253, "200 K": 0.301, "250 K": 0.333, "300 K": 0.356, "400 K": 0.383, "500 K": 0.398, "600 K": 0.407}, "vibrational_entropy_at_300_k_j_per_k_and_mole_of_atoms": 25.3, "zero_point_energy_mev_per_atom": 53.8}, "vibrations": {"method": "Our sums over the same harmonic r²SCAN+rVV10 modes and Allen–Feldman diffusivities of our DFT code, with the cells pooled. A participation ratio is 1 where all atoms share a mode's energy equally.", "known_error": "They weren't checked against measurements. In four cells of various glasses, VASP's wavenumbers agreed within about 5 cm⁻¹ (root mean square). So small a cell describes the lowest band poorly, and overstates a localised mode's participation ratio.", "columns": ["per cent of the modes", "their mean diffusivity in mm²/s", "per cent of the conductivity at 300 K", "their mean participation ratio at Γ", "per cent of the infrared intensity at Γ, by the Born charges of every cell"], "by_wavenumber_per_cm": {"0 to 50": [3.3, 0.715, 8.2, 0.23, 0.3], "50 to 100": [11.7, 0.481, 19.7, 0.27, 1.7], "100 to 150": [12.8, 0.402, 17.7, 0.31, 5.0], "150 to 200": [11.4, 0.302, 11.6, 0.4, 12.4], "200 to 250": [10.3, 0.269, 8.9, 0.4, 20.1], "250 to 300": [10.3, 0.298, 9.4, 0.35, 19.0], "300 to 350": [9.4, 0.305, 8.3, 0.33, 13.9], "350 to 400": [7.3, 0.29, 5.8, 0.34, 6.2], "400 to 450": [4.5, 0.252, 2.9, 0.35, 3.5], "450 to 500": [4.5, 0.309, 3.3, 0.33, 2.2], "500 to 550": [4.6, 0.282, 2.8, 0.27, 2.3], "550 to 600": [2.0, 0.172, 0.7, 0.14, 0.9], "600 to 650": [0.8, 0.042, 0.1, 0.05, 1.0], "650 to 700": [1.8, 0.057, 0.2, 0.06, 2.4], "700 to 750": [2.1, 0.077, 0.2, 0.07, 3.4], "750 to 800": [1.9, 0.093, 0.2, 0.07, 3.4], "800 to 850": [1.1, 0.066, 0.1, 0.04, 1.8], "850 to 900": [0.1, 0.049, 0.0, 0.03, 0.2], "900 to 950": [0.1, 0.014, 0.0, 0.02, 0.2]}}, "dielectric_response": {"method": "Perturbation theory in r²SCAN+rVV10 by our DFT code, on a shifted 2×2×2 mesh, with the ions' part from the harmonic modes at Γ. One soft mode can dominate that part in a cell, so these are medians over every cell.", "known_error": "These weren't themselves checked against measurements. In 356 oxide cells both constants were a median 2% above those of a method in VASP, whose static constant erred by about 25% against measured oxides. That one was 1.6 to 1.8 times too high for five of nine films with much La or Zr, and only 0.4 to 0.6 of the four highest measured constants, those of Nb₂O₅, SrTa₂O₆, LaLuO₃ and a bismuth borate.", "electronic_dielectric_constant": 4.04, "static_dielectric_constant": 24.1, "mean_born_charges_e": {"Al": 2.57, "La": 4.01, "O": -2.52}}, "run_times": ["r²SCAN+rVV10 relaxation, perturbation theory with a field and Allen–Feldman sums in our DFT code, 6 runs (100 atoms): 691 to 782 s each on 16 vCPUs (AMD EPYC)."]}